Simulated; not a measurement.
{"formula": "LiAlB2O5", "space_group": "C2/c", "property": "orbital make-up of the electronic states", "method": {"name": "r²SCAN, with Löwdin's projections of the states", "program": "our DFT code", "known_error": "In our tests on 61 crystals, our DFT code and VASP agreed within 0.05 eV on a centre and 1 point on a share nine times in ten, but another choice of orbitals often changes a share by 10 to 60% of itself, and typically moves a centre by 0.1 eV, or by 0.3 for an early metal's d and 0.7 for a metal's p."}, "notes": ["Our DFT code projects the states on free atoms' orbitals, made orthogonal by Löwdin's method, and our own script averages over energy, so counts and shares are approximate.", "A shell's centre is the mean energy of the middle 80% of its filled states, over all its element's atoms, and its marks are the means around their 10% and 90% points. Its count includes its share of the bonds, so a formally empty shell has one too.", "What a shell has below the lowest energy that is counted, as in the 2s bands of N, O and F, is left out, so its count can be short.", "Energies are from the valence-band top, and states are counted down to −12 eV. A shell may have gaps between its marks, so its centre is a mean and needn't be a level. Weight in a distant band can pull a mark far out, and the centre too.", "The shares of the highest filled and the lowest empty state are means over any states that are degenerate with them. Those within 0.3 eV can differ, since a flatter band nearby can outweigh that state.", "The remaining notes are on the crystal's structure and ground state.", "The gap in r²SCAN is typically 20 to 30% too narrow, by our tests."], "caution": "Some of these results are doubtful; see the notes after them.", "structure": {"cell": {"a": 9.903, "b": 10.067, "c": 9.334, "beta": 120.03}, "sites": [["Li", "4e", 0, 0.1201, 0.25], ["Li", "4e", 0, 0.6634, 0.25], ["Al", "8f", 0.1956, 0.3472, 0.1515], ["B", "8f", 0.0671, 0.1695, 0.5274], ["B", "8f", 0.2316, 0.4923, 0.9056], ["O", "8f", 0.0576, 0.2219, 0.1085], ["O", "8f", 0.1194, 0.2051, 0.686], ["O", "8f", 0.1409, 0.0707, 0.4827], ["O", "8f", 0.1569, 0.4832, 0.242], ["O", "8f", 0.1863, 0.3905, 0.9669]], "relaxed_in": "r²SCAN", "starting_structure": "a calculated one from the Materials Project"}, "values": {"filled_shells": {"Al 3p": {"electrons_per_atom": 0.7, "centre_eV": -3.51, "lower_mark_eV": -5.5, "upper_mark_eV": -1.0}, "B 2p": {"electrons_per_atom": 1.1, "centre_eV": -4.03, "lower_mark_eV": -6.5, "upper_mark_eV": -2.1}, "O 2p": {"electrons_per_atom": 5.0, "centre_eV": -2.41, "lower_mark_eV": -6.0, "upper_mark_eV": -0.4}}, "shares_within_0.3_eV_of_the_valence_band_top_percent": {"O 2p": 97, "B 2p": 1, "Al 3p": 1, "the rest": 2}, "shares_within_0.3_eV_of_the_conduction_band_bottom_percent": {"Al 3p": 2, "O 2p": 2, "B 2p": 1, "the rest": 94}, "shares_of_the_highest_filled_state_percent": {"O 2p": 98, "the rest": 1}, "shares_of_the_lowest_empty_state_percent": {"B 2p": 1, "Al 3p": 1, "O 2p": 1, "the rest": 98}}, "ground_state": {"method": "r²SCAN", "program": "our DFT code", "energy_above_hull_meV_per_atom": 18, "magnetic_order": "none"}, "notes_on_the_results": {"notes": ["The rest of the states lies in shells that aren't named, such as most elements' outer s, or in no orbital, as between the atoms. At the conduction-band bottom it is so large that the named shells are a poor description. Most metals' empty p shells aren't projected on, so their neighbours' counts and shares take in part of that weight."]}, "run_times": {"this_property": ["Our DFT code, r²SCAN single point with density of states (36 atoms, 48 k-points, 567-point k-mesh for the density of states): 56 s on 16 vCPUs (AMD EPYC)."]}}